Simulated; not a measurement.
{"material": "amorphous Lu₂O₃ on In₂AsP", "family": "amorphous insulators on silicon, germanium and other cubic channels", "design": {"channel": "In2AsP", "host": "Lu", "guest": null, "share": 0.3, "nitrogen": 0}, "what": "one periodic stack of amorphous Lu₂O₃ and In₂AsP(001), with two interfaces", "formula": "In48Lu58As20O99P20", "method": "A stack is periodic, with two abrupt interfaces on In₂AsP(001), and has no native oxide, interlayer, hydrogen or fixed charge. Both of the channel's faces end in In. The insulator has just enough extra anions to take the electrons of the faces' cut bonds. The channel is an unstrained, ordered cell of eight atoms, and not a random alloy. The insulator was melted and quenched between the faces by the learned potential PET-MAD, with every mass set to 25 u, under restraints that keep the channel whole, its back bonds free of anions, the anions apart and the film unpolarised. Then r²SCAN relaxed it for up to about eight steps at one k-point, with the channel's inner planes held, and lined up the two sides by the potentials at their atoms. The insulator's edges are medians over 6 cells of the glass alone, which PET-MAD quenched and r²SCAN relaxed. They are from PBE0 with 1/ε∞ of exact exchange, in one snapshot of PET-MAD's zero-point and 300 K vibrations. The channel's edges are HSE06's at r²SCAN's lattice, with the valence edge raised as spin–orbit coupling raises r²SCAN's. The code is our DFT code, but for the channel's lattice and spin–orbit shift and the glass's ε∞, which are VASP's.", "check_against_measurements": {"summary": "This method failed its check, against internal photoemission from one group on 12 channels and photoemission from seven groups on silicon. Between channels, a change in the insulator's conduction edge over the channel's valence edge was 0.68 eV off (root mean square), where 0.5 was allowed and predicting no change gives 0.70. A change of insulator was 0.69 eV off for electrons, against 0.64, and 0.87 for holes, against 0.92. Without silica, both were about twice as far off as predicting no change. Against internal photoemission, the conduction edges of insulators other than silica lay 0.5 eV too low on silicon, on average, and 0.5 eV too high on germanium. Barriers for holes were 0.7 eV too high on average, and Al₂O₃'s and HfO₂'s on silicon 0.9 to 2.3 eV too high. Nine of the alloy channels weren't compared, SiGe among them. The channel's gap, which the barrier for electrons subtracts, is unchecked, as are the density, the permittivity and the bonds.", "properties": {}}, "caveats": ["The potential feels no long-range field, and it sets where the ions near the interface end up, and so the interface's dipole. Melting eight pairs again in r²SCAN moved their mean barriers by up to 0.7 eV, and the standard errors leave that out.", "A stack has a gap if r²SCAN gives it over 0.3 eV at its one k-point. The others are averaged in, and the mean is unsound if they are the majority.", "By our own rule, a cell is partly crystallised if its cations' strongest Bragg peak is over half a perfect crystal's. Glassy ones have 0.15 to 0.4 of it, and some lie between.", "The hybrid's gaps of these glasses can miss those of real films by about 2 eV either way. Silica's is 9.9 eV against a measured 8.9 (Afanas'ev and Stesmans, 2000)."], "this_stack": {"electron_barrier_ev": 2.558, "hole_barrier_ev": 2.193, "r2scan_gap_at_one_k_point_ev": 1.547}, "mean_of_all_stacks": {"electron_barrier_ev": 2.565, "hole_barrier_ev": 2.186, "percent_with_a_gap": 100.0}, "partly_crystallised": false, "strongest_bragg_peak_of_the_cations": 0.19, "mean_atom_of_the_channel_faces": {"bonds_to_insulator_anions": 2.188, "bonds_to_insulator_cations": 0.0, "bonds_along_the_face": 0.0, "share_with_under_four_bonds": 0.0}, "largest_force_left_ev_angstrom": 0.138, "quench_ps": 14.1, "structure_from_learned_potential": {"lattice_angstrom": [[12.012, 0.0, 0.0], [0.0, 12.012, 0.0], [0.0, 0.0, 32.562]], "sites_fractional": [["In", 0.0148, 0.0136, 0.4749], ["In", 0.2182, 0.2469, 0.4594], ["In", 0.0169, 0.516, 0.4564], ["In", 0.2392, 0.7424, 0.4609], ["In", 0.5158, 0.0118, 0.4659], ["In", 0.7411, 0.2523, 0.463], ["In", 0.5217, 0.5093, 0.4516], ["In", 0.7346, 0.7569, 0.46], ["P", 0.1218, 0.3791, 0.4096], ["As", 0.3696, 0.1238, 0.4208], ["P", 0.121, 0.8808, 0.4196], ["As", 0.3726, 0.6257, 0.4146], ["P", 0.633, 0.3703, 0.4115], ["As", 0.8817, 0.1235, 0.4195], ["P", 0.6189, 0.8821, 0.4143], ["As", 0.8753, 0.6359, 0.4166], ["In", 0.9996, 0.2461, 0.3685], ["In", 0.245, 0.9983, 0.3705], ["In", 0.0082, 0.7561, 0.3693], ["In", 0.2467, 0.5, 0.3667], ["In", 0.5004, 0.2447, 0.3696], ["In", 0.7496, 0.0056, 0.3701], ["In", 0.5046, 0.7525, 0.3683], ["In", 0.752, 0.5041, 0.3683], ["P", 0.125, 0.125, 0.3228], ["As", 0.375, 0.375, 0.3228], ["P", 0.125, 0.625, 0.3228], ["As", 0.375, 0.875, 0.3228], ["P", 0.625, 0.125, 0.3228], ["As", 0.875, 0.375, 0.3228], ["P", 0.625, 0.625, 0.3228], ["As", 0.875, 0.875, 0.3228], ["In", 0.004, 0.0, 0.2767], ["In", 0.246, 0.25, 0.2767], ["In", 0.004, 0.5, 0.2767], ["In", 0.246, 0.75, 0.2767], ["In", 0.504, 0.0, 0.2767], ["In", 0.746, 0.25, 0.2767], ["In", 0.504, 0.5, 0.2767], ["In", 0.746, 0.75, 0.2767], ["P", 0.125, 0.375, 0.2306], ["As", 0.375, 0.125, 0.2306], ["P", 0.125, 0.875, 0.2306], ["As", 0.375, 0.625, 0.2306], ["P", 0.625, 0.375, 0.2306], ["As", 0.875, 0.125, 0.2306], ["P", 0.625, 0.875, 0.2306], ["As", 0.875, 0.625, 0.2306], ["In", 0.004, 0.25, 0.1844], ["In", 0.246, 0.0, 0.1844], ["In", 0.004, 0.75, 0.1844], ["In", 0.246, 0.5, 0.1844], ["In", 0.504, 0.25, 0.1844], ["In", 0.746, 0.0, 0.1844], ["In", 0.504, 0.75, 0.1844], ["In", 0.746, 0.5, 0.1844], ["P", 0.125, 0.125, 0.1383], ["As", 0.375, 0.375, 0.1383], ["P", 0.125, 0.625, 0.1383], ["As", 0.375, 0.875, 0.1383], ["P", 0.625, 0.125, 0.1383], ["As", 0.875, 0.375, 0.1383], ["P", 0.625, 0.625, 0.1383], ["As", 0.875, 0.875, 0.1383], ["In", 0.0015, 0.0054, 0.0905], ["In", 0.2413, 0.2563, 0.0912], ["In", 0.0035, 0.4975, 0.0899], ["In", 0.2572, 0.7413, 0.0919], ["In", 0.5043, 0.9951, 0.0917], ["In", 0.7532, 0.2433, 0.0927], ["In", 0.4927, 0.5114, 0.0916], ["In", 0.7473, 0.7487, 0.0922], ["P", 0.1265, 0.3783, 0.0384], ["As", 0.3744, 0.1268, 0.0474], ["P", 0.1368, 0.8746, 0.0496], ["As", 0.3895, 0.6418, 0.0384], ["P", 0.628, 0.3827, 0.0525], ["As", 0.8877, 0.1409, 0.042], ["P", 0.6223, 0.8604, 0.0426], ["As", 0.8814, 0.6335, 0.043], ["In", 0.089, 0.2495, 0.9748], ["In", 0.2425, 0.0049, 0.0014], ["In", 0.028, 0.7542, 0.0008], ["In", 0.2303, 0.5342, 0.9987], ["In", 0.5238, 0.2436, 0.0097], ["In", 0.7359, 0.0099, 0.01], ["In", 0.5632, 0.7436, 0.9773], ["In", 0.7431, 0.5032, 0.0048], ["O", 0.6924, 0.8882, 0.8493], ["Lu", 0.2337, 0.3892, 0.8891], ["O", 0.0526, 0.7836, 0.7192], ["Lu", 0.2876, 0.5713, 0.7872], ["Lu", 0.7904, 0.2303, 0.9556], ["O", 0.1321, 0.6221, 0.4922], ["O", 0.0732, 0.9163, 0.5254], ["Lu", 0.7677, 0.3696, 0.6902], ["Lu", 0.1563, 0.4553, 0.5373], ["O", 0.2804, 0.3508, 0.5039], ["O", 0.9637, 0.0362, 0.8754], ["Lu", 0.2371, 0.2236, 0.5909], ["Lu", 0.7918, 0.395, 0.7927], ["O", 0.9673, 0.6478, 0.664], ["Lu", 0.4047, 0.0979, 0.8266], ["O", 0.8385, 0.072, 0.7326], ["O", 0.1753, 0.8295, 0.5917], ["O", 0.2337, 0.9884, 0.8039], ["O", 0.098, 0.161, 0.4925], ["O", 0.1132, 0.4586, 0.6743], ["O", 0.6346, 0.6239, 0.4771], ["O", 0.4051, 0.8993, 0.7056], ["Lu", 0.9665, 0.9846, 0.5813], ["Lu", 0.289, 0.5508, 0.6232], ["Lu", 0.5325, 0.5242, 0.8367], ["O", 0.1303, 0.2801, 0.7445], ["O", 0.1234, 0.6436, 0.966], ["Lu", 0.9228, 0.582, 0.6036], ["Lu", 0.1436, 0.6212, 0.704], ["Lu", 0.0181, 0.4237, 0.732], ["O", 0.2261, 0.7587, 0.7748], ["Lu", 0.6698, 0.0033, 0.9016], ["O", 0.645, 0.1187, 0.4819], ["O", 0.5189, 0.117, 0.8844], ["O", 0.547, 0.732, 0.7639], ["Lu", 0.7525, 0.3103, 0.5863], ["O", 0.7833, 0.9517, 0.5901], ["O", 0.3085, 0.2138, 0.8619], ["O", 0.7552, 0.6602, 0.6282], ["Lu", 0.4195, 0.3404, 0.5427], ["O", 0.5274, 0.4388, 0.5094], ["O", 0.561, 0.039, 0.6433], ["O", 0.6343, 0.5861, 0.963], ["O", 0.5757, 0.8879, 0.937], ["O", 0.0691, 0.0281, 0.7292], ["Lu", 0.0274, 0.4812, 0.8336], ["O", 0.8467, 0.4913, 0.7303], ["O", 0.7695, 0.8482, 0.5117], ["Lu", 0.4883, 0.0709, 0.5816], ["O", 0.6862, 0.2606, 0.6467], ["Lu", 0.1846, 0.2582, 0.8092], ["Lu", 0.275, 0.259, 0.7108], ["O", 0.0786, 0.3244, 0.8647], ["O", 0.6121, 0.4394, 0.5907], ["Lu", 0.3501, 0.8141, 0.6471], ["Lu", 0.9789, 0.1752, 0.7492], ["O", 0.453, 0.4894, 0.7749], ["Lu", 0.5075, 0.3156, 0.7655], ["Lu", 0.5742, 0.6075, 0.626], ["O", 0.0346, 0.1499, 0.81], ["Lu", 0.5864, 0.8417, 0.7172], ["O", 0.9013, 0.0698, 0.5242], ["O", 0.3897, 0.6758, 0.8354], ["O", 0.918, 0.6265, 0.811], ["Lu", 0.9289, 0.2205, 0.8628], ["Lu", 0.1259, 0.0578, 0.6644], ["O", 0.3923, 0.9162, 0.593], ["O", 0.3091, 0.495, 0.9441], ["O", 0.1763, 0.2328, 0.6526], ["O", 0.4448, 0.7015, 0.932], ["O", 0.7667, 0.8067, 0.7101], ["O", 0.459, 0.2643, 0.7004], ["Lu", 0.4064, 0.8792, 0.9158], ["Lu", 0.8169, 0.7455, 0.8426], ["O", 0.0892, 0.3155, 0.5747], ["O", 0.4776, 0.3023, 0.9518], ["O", 0.4366, 0.4974, 0.6549], ["Lu", 0.9143, 0.913, 0.7222], ["O", 0.892, 0.1888, 0.6], ["O", 0.5535, 0.1756, 0.8047], ["Lu", 0.2371, 0.9633, 0.5543], ["O", 0.6597, 0.1423, 0.5745], ["Lu", 0.4927, 0.4714, 0.9366], ["Lu", 0.465, 0.0696, 0.6966], ["Lu", 0.5225, 0.3431, 0.6447], ["O", 0.8841, 0.6661, 0.8952], ["O", 0.6205, 0.3906, 0.8117], ["O", 0.7949, 0.31, 0.5212], ["Lu", 0.7276, 0.0201, 0.5291], ["Lu", 0.7739, 0.5171, 0.9023], ["Lu", 0.0401, 0.7302, 0.7839], ["O", 0.9545, 0.779, 0.5863], ["O", 0.7873, 0.2208, 0.8157], ["O", 0.5876, 0.0144, 0.7379], ["O", 0.2847, 0.0889, 0.7037], ["Lu", 0.9723, 0.0147, 0.9386], ["O", 0.4024, 0.4749, 0.8771], ["O", 0.6457, 0.5133, 0.6851], ["O", 0.3012, 0.8102, 0.5156], ["Lu", 0.2677, 0.829, 0.8327], ["O", 0.1339, 0.0692, 0.5943], ["Lu", 0.0169, 0.3242, 0.6379], ["Lu", 0.2331, 0.9244, 0.7356], ["Lu", 0.3736, 0.1775, 0.9234], ["Lu", 0.6306, 0.2597, 0.859], ["O", 0.6163, 0.4333, 0.8904], ["Lu", 0.773, 0.7708, 0.5726], ["O", 0.649, 0.148, 0.9847], ["O", 0.1011, 0.0775, 0.9792], ["O", 0.1, 0.5608, 0.7657], ["O", 0.3455, 0.2276, 0.7753], ["O", 0.2506, 0.7955, 0.8979], ["O", 0.4273, 0.9127, 0.8495], ["Lu", 0.0611, 0.7182, 0.9044], ["O", 0.2977, 0.4162, 0.5801], ["O", 0.0068, 0.844, 0.947], ["Lu", 0.093, 0.7405, 0.5465], ["O", 0.3353, 0.1202, 0.5484], ["O", 0.084, 0.8072, 0.8437], ["O", 0.6893, 0.2904, 0.7414], ["O", 0.6039, 0.6922, 0.5641], ["O", 0.2184, 0.4288, 0.8173], ["Lu", 0.0412, 0.9781, 0.823], ["O", 0.3093, 0.5841, 0.7225], ["O", 0.7993, 0.0106, 0.9496], ["O", 0.7506, 0.1819, 0.896], ["O", 0.5178, 0.7237, 0.6728], ["O", 0.1464, 0.5673, 0.8776], ["O", 0.2027, 0.9038, 0.6696], ["O", 0.8666, 0.4198, 0.6234], ["O", 0.9265, 0.8741, 0.7886], ["O", 0.7965, 0.4088, 0.9548], ["O", 0.2197, 0.6903, 0.6536], ["Lu", 0.6641, 0.5433, 0.5348], ["Lu", 0.702, 0.1259, 0.768], ["O", 0.5372, 0.9523, 0.5279], ["Lu", 0.4521, 0.791, 0.5515], ["O", 0.9349, 0.2881, 0.696], ["O", 0.0144, 0.4035, 0.5036], ["O", 0.9756, 0.9566, 0.6505], ["O", 0.1009, 0.5805, 0.5807], ["Lu", 0.9689, 0.2443, 0.5316], ["Lu", 0.3131, 0.6288, 0.8983], ["Lu", 0.7307, 0.086, 0.6309], ["O", 0.3989, 0.675, 0.5992], ["O", 0.2289, 0.2724, 0.9393], ["O", 0.8557, 0.4198, 0.8575], ["O", 0.3372, 0.0145, 0.9476], ["Lu", 0.8022, 0.6417, 0.691], ["O", 0.6609, 0.6514, 0.8456], ["O", 0.9643, 0.3575, 0.7879], ["Lu", 0.5517, 0.7895, 0.8265], ["Lu", 0.4842, 0.5862, 0.7172], ["Lu", 0.0666, 0.7976, 0.6448], ["O", 0.8254, 0.6049, 0.5486], ["O", 0.4339, 0.2429, 0.6024], ["O", 0.9569, 0.2111, 0.9349]]}, "structure_after_r2scan": {"lattice_angstrom": [[12.012, 0.0, 0.0], [0.0, 12.012, 0.0], [0.0, 0.0, 32.562]], "sites_fractional": [["In", 0.0029, 0.0088, 0.4761], ["In", 0.2175, 0.2365, 0.4668], ["In", 0.0131, 0.5088, 0.4539], ["In", 0.2299, 0.7378, 0.4626], ["In", 0.5091, 0.0077, 0.4664], ["In", 0.7294, 0.2534, 0.4643], ["In", 0.5228, 0.511, 0.4481], ["In", 0.732, 0.7557, 0.4604], ["P", 0.132, 0.3731, 0.4125], ["As", 0.3661, 0.1237, 0.4223], ["P", 0.1171, 0.8794, 0.4202], ["As", 0.3687, 0.6285, 0.4149], ["P", 0.6322, 0.3693, 0.4092], ["As", 0.8777, 0.1277, 0.421], ["P", 0.6171, 0.8819, 0.4145], ["As", 0.8739, 0.6358, 0.4163], ["In", 0.0015, 0.2467, 0.3701], ["In", 0.2431, 0.9968, 0.3714], ["In", 0.008, 0.7553, 0.3694], ["In", 0.2472, 0.4995, 0.3673], ["In", 0.4975, 0.2426, 0.3697], ["In", 0.7502, 0.0067, 0.3711], ["In", 0.5034, 0.7519, 0.3686], ["In", 0.7526, 0.5047, 0.3679], ["P", 0.125, 0.125, 0.3228], ["As", 0.375, 0.375, 0.3228], ["P", 0.125, 0.625, 0.3228], ["As", 0.375, 0.875, 0.3228], ["P", 0.625, 0.125, 0.3228], ["As", 0.875, 0.375, 0.3228], ["P", 0.625, 0.625, 0.3228], ["As", 0.875, 0.875, 0.3228], ["In", 0.004, 0.0, 0.2767], ["In", 0.246, 0.25, 0.2767], ["In", 0.004, 0.5, 0.2767], ["In", 0.246, 0.75, 0.2767], ["In", 0.504, 0.0, 0.2767], ["In", 0.746, 0.25, 0.2767], ["In", 0.504, 0.5, 0.2767], ["In", 0.746, 0.75, 0.2767], ["P", 0.125, 0.375, 0.2306], ["As", 0.375, 0.125, 0.2306], ["P", 0.125, 0.875, 0.2306], ["As", 0.375, 0.625, 0.2306], ["P", 0.625, 0.375, 0.2306], ["As", 0.875, 0.125, 0.2306], ["P", 0.625, 0.875, 0.2306], ["As", 0.875, 0.625, 0.2306], ["In", 0.004, 0.25, 0.1844], ["In", 0.246, 0.0, 0.1844], ["In", 0.004, 0.75, 0.1844], ["In", 0.246, 0.5, 0.1844], ["In", 0.504, 0.25, 0.1844], ["In", 0.746, 0.0, 0.1844], ["In", 0.504, 0.75, 0.1844], ["In", 0.746, 0.5, 0.1844], ["P", 0.125, 0.125, 0.1383], ["As", 0.375, 0.375, 0.1383], ["P", 0.125, 0.625, 0.1383], ["As", 0.375, 0.875, 0.1383], ["P", 0.625, 0.125, 0.1383], ["As", 0.875, 0.375, 0.1383], ["P", 0.625, 0.625, 0.1383], ["As", 0.875, 0.875, 0.1383], ["In", 0.0003, 0.0061, 0.0908], ["In", 0.2404, 0.2568, 0.091], ["In", 0.0019, 0.4981, 0.0896], ["In", 0.2571, 0.7408, 0.092], ["In", 0.5042, 0.9948, 0.0918], ["In", 0.7538, 0.2426, 0.0923], ["In", 0.4924, 0.5116, 0.0916], ["In", 0.7461, 0.7492, 0.0921], ["P", 0.1223, 0.3762, 0.039], ["As", 0.3702, 0.1231, 0.0481], ["P", 0.1326, 0.8723, 0.051], ["As", 0.3874, 0.6405, 0.0384], ["P", 0.6256, 0.3809, 0.0531], ["As", 0.8887, 0.1398, 0.042], ["P", 0.6179, 0.8588, 0.0433], ["As", 0.8771, 0.6319, 0.0428], ["In", 0.0807, 0.2456, 0.9758], ["In", 0.2347, 0.0027, 0.0027], ["In", 0.0253, 0.752, 0.0016], ["In", 0.2261, 0.5317, 0.9992], ["In", 0.5196, 0.2406, 0.0113], ["In", 0.7339, 0.0078, 0.0112], ["In", 0.5528, 0.7403, 0.9779], ["In", 0.7364, 0.5028, 0.0045], ["O", 0.6844, 0.88, 0.8528], ["Lu", 0.2242, 0.3837, 0.8893], ["O", 0.0571, 0.7881, 0.7193], ["Lu", 0.2794, 0.5628, 0.787], ["Lu", 0.7832, 0.2314, 0.9556], ["O", 0.1208, 0.6168, 0.4925], ["O", 0.0564, 0.9028, 0.5242], ["Lu", 0.7569, 0.3586, 0.6896], ["Lu", 0.1439, 0.4574, 0.5373], ["O", 0.2677, 0.3137, 0.5207], ["O", 0.9581, 0.0321, 0.8761], ["Lu", 0.2234, 0.2053, 0.5801], ["Lu", 0.7812, 0.3871, 0.7926], ["O", 0.9555, 0.6462, 0.6673], ["Lu", 0.3949, 0.0911, 0.8268], ["O", 0.8305, 0.0671, 0.7319], ["O", 0.1611, 0.7984, 0.5874], ["O", 0.222, 0.9779, 0.8028], ["O", 0.0895, 0.1534, 0.4962], ["O", 0.0979, 0.4549, 0.6735], ["O", 0.6395, 0.6171, 0.4758], ["O", 0.3945, 0.891, 0.7087], ["Lu", 0.9483, 0.9895, 0.5829], ["Lu", 0.2797, 0.5606, 0.6206], ["Lu", 0.5238, 0.5164, 0.837], ["O", 0.1227, 0.2783, 0.7436], ["O", 0.1184, 0.6401, 0.9672], ["Lu", 0.9076, 0.5728, 0.6072], ["Lu", 0.1342, 0.6161, 0.7042], ["Lu", 0.0042, 0.4205, 0.732], ["O", 0.2188, 0.7445, 0.7755], ["Lu", 0.6612, 0.9976, 0.9034], ["O", 0.6388, 0.1154, 0.4815], ["O", 0.5098, 0.1107, 0.8857], ["O", 0.548, 0.7281, 0.7699], ["Lu", 0.7408, 0.2981, 0.5866], ["O", 0.7644, 0.946, 0.5913], ["O", 0.2995, 0.2073, 0.8624], ["O", 0.7418, 0.6511, 0.6297], ["Lu", 0.4227, 0.3738, 0.5479], ["O", 0.5304, 0.4313, 0.5036], ["O", 0.5366, 0.0373, 0.6433], ["O", 0.6225, 0.5812, 0.9642], ["O", 0.5641, 0.8866, 0.9394], ["O", 0.0606, 0.0245, 0.7271], ["Lu", 0.0187, 0.4762, 0.8335], ["O", 0.8304, 0.4845, 0.7304], ["O", 0.7638, 0.8431, 0.513], ["Lu", 0.47, 0.0642, 0.5794], ["O", 0.6716, 0.2509, 0.6466], ["Lu", 0.1775, 0.2527, 0.8082], ["Lu", 0.2625, 0.2559, 0.7074], ["O", 0.0689, 0.3196, 0.865], ["O", 0.5917, 0.4286, 0.5873], ["Lu", 0.3503, 0.8123, 0.649], ["Lu", 0.9724, 0.1694, 0.7477], ["O", 0.446, 0.4821, 0.7748], ["Lu", 0.4973, 0.3058, 0.7657], ["Lu", 0.5642, 0.5983, 0.6248], ["O", 0.0259, 0.1449, 0.8094], ["Lu", 0.5771, 0.8316, 0.721], ["O", 0.8879, 0.068, 0.5235], ["O", 0.3846, 0.6675, 0.8366], ["O", 0.9074, 0.6224, 0.8112], ["Lu", 0.9216, 0.2145, 0.8624], ["Lu", 0.1192, 0.0553, 0.6622], ["O", 0.3838, 0.9063, 0.5929], ["O", 0.3035, 0.4907, 0.9451], ["O", 0.1723, 0.2281, 0.6478], ["O", 0.4347, 0.7016, 0.9329], ["O", 0.7582, 0.8015, 0.7115], ["O", 0.4473, 0.2584, 0.7006], ["Lu", 0.3949, 0.8769, 0.9163], ["Lu", 0.8086, 0.7384, 0.8446], ["O", 0.079, 0.3163, 0.5741], ["O", 0.4695, 0.296, 0.9539], ["O", 0.4186, 0.4869, 0.6518], ["Lu", 0.9077, 0.9103, 0.7203], ["O", 0.882, 0.1788, 0.5976], ["O", 0.5448, 0.1662, 0.8054], ["Lu", 0.2224, 0.9376, 0.5538], ["O", 0.644, 0.1358, 0.5748], ["Lu", 0.4862, 0.4631, 0.9372], ["Lu", 0.4507, 0.0621, 0.6993], ["Lu", 0.5083, 0.3331, 0.6446], ["O", 0.8775, 0.6621, 0.8965], ["O", 0.6106, 0.3818, 0.812], ["O", 0.7817, 0.3171, 0.5219], ["Lu", 0.7155, 0.0152, 0.5293], ["Lu", 0.7638, 0.5135, 0.9008], ["Lu", 0.0307, 0.726, 0.7841], ["O", 0.9359, 0.7778, 0.5904], ["O", 0.7771, 0.2133, 0.8169], ["O", 0.58, 0.0074, 0.7378], ["O", 0.2714, 0.0846, 0.7037], ["Lu", 0.9653, 0.0109, 0.9393], ["O", 0.3946, 0.4672, 0.8778], ["O", 0.624, 0.4885, 0.6821], ["O", 0.3082, 0.8081, 0.5127], ["Lu", 0.2596, 0.8207, 0.8322], ["O", 0.1193, 0.056, 0.5921], ["Lu", 0.0146, 0.3226, 0.638], ["Lu", 0.2152, 0.9136, 0.7341], ["Lu", 0.3653, 0.1728, 0.9241], ["Lu", 0.623, 0.251, 0.8594], ["O", 0.6084, 0.4228, 0.8911], ["Lu", 0.7605, 0.766, 0.5741], ["O", 0.6483, 0.1476, 0.9879], ["O", 0.0921, 0.074, 0.9816], ["O", 0.0883, 0.5548, 0.7661], ["O", 0.3377, 0.2176, 0.7757], ["O", 0.2413, 0.7897, 0.8982], ["O", 0.4175, 0.9075, 0.8503], ["Lu", 0.0556, 0.7136, 0.9048], ["O", 0.3069, 0.4927, 0.5631], ["O", 0.0046, 0.8408, 0.948], ["Lu", 0.0543, 0.7277, 0.5453], ["O", 0.3191, 0.0869, 0.5462], ["O", 0.075, 0.8002, 0.8437], ["O", 0.6796, 0.28, 0.7416], ["O", 0.5986, 0.678, 0.5626], ["O", 0.209, 0.4232, 0.818], ["Lu", 0.0336, 0.973, 0.8231], ["O", 0.2968, 0.562, 0.722], ["O", 0.7923, 0.0002, 0.9507], ["O", 0.7427, 0.1756, 0.8974], ["O", 0.514, 0.7101, 0.6769], ["O", 0.1371, 0.5607, 0.8795], ["O", 0.1986, 0.9043, 0.6648], ["O", 0.8527, 0.4096, 0.624], ["O", 0.9215, 0.8722, 0.787], ["O", 0.7909, 0.4092, 0.9549], ["O", 0.2163, 0.6922, 0.6564], ["Lu", 0.6689, 0.5311, 0.5322], ["Lu", 0.6948, 0.1179, 0.7684], ["O", 0.5326, 0.9469, 0.5283], ["Lu", 0.4494, 0.7844, 0.5515], ["O", 0.9268, 0.2829, 0.6953], ["O", 0.0067, 0.3962, 0.5006], ["O", 0.9663, 0.9532, 0.651], ["O", 0.0766, 0.5696, 0.5819], ["Lu", 0.958, 0.2439, 0.5311], ["Lu", 0.3065, 0.6232, 0.8988], ["Lu", 0.7068, 0.0753, 0.6322], ["O", 0.4027, 0.6808, 0.6039], ["O", 0.2201, 0.2681, 0.9404], ["O", 0.8467, 0.415, 0.8572], ["O", 0.3262, 0.0115, 0.9485], ["Lu", 0.7908, 0.6376, 0.6925], ["O", 0.6553, 0.6404, 0.8508], ["O", 0.9545, 0.351, 0.7879], ["Lu", 0.5434, 0.7808, 0.8311], ["Lu", 0.4705, 0.5654, 0.7143], ["Lu", 0.0598, 0.7941, 0.6435], ["O", 0.8253, 0.6044, 0.5491], ["O", 0.4075, 0.2486, 0.5981], ["O", 0.949, 0.2062, 0.936]]}, "definitions": "The barrier for holes is the channel's valence edge less the insulator's, and that for electrons is the insulator's conduction edge less the channel's. By our own rule, the glass's valence edge passes over one filled level for every 20 anions, which in oxides usually puts it 0.2 to 0.7 eV under the highest, and with nitrogen can put it further. Its conduction edge passes over up to as many empty levels that are spread over fewer than ten atoms.", "run_times": ["r²SCAN and HSE06 on the channel's crystal in our DFT code (8 atoms): 118 s on 16 vCPUs (AMD EPYC).", "melt, quench and vibrations of the glass with PET-MAD, 6 runs (100 atoms): 776 to 1,995 s each on 4 vCPUs (AMD EPYC, Intel Xeon).", "r²SCAN relaxation of the glass in our DFT code, 6 runs (100 atoms): 135 to 831 s each on 16 vCPUs (AMD EPYC).", "levels of the glass in our DFT code, once with HSE06 and twice with dielectric-dependent PBE0, 6 runs (100 atoms): 531 to 915 s each on 16 vCPUs (AMD EPYC, Intel Xeon).", "melt and quench of the insulator on the channel with PET-MAD, 10 runs (245 atoms): 1,055 to 3,282 s each on 16 vCPUs (AMD EPYC, Intel Xeon).", "r²SCAN relaxation of the stack in our DFT code, 10 runs (245 atoms): 354 to 1,009 s each on 16 vCPUs (AMD EPYC, Intel Xeon)."]}